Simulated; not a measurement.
{"material": "amorphous SiO₂/largely crystalline HfO₂ with an oxide layer of 75% Nb and 25% Ga", "family": "dipole layers between amorphous silica and largely crystalline hafnia", "design": {"dopant": "Ga", "codopant": "Nb", "share": 75}, "added_cations_1e14_per_cm2": {"Ga": 1.81, "Nb": 5.44}, "method": "Learned potentials made this structure. NEP89 quenched the two films, and PET-MAD relaxed them, and then, with every mass set to 25 u, melted the middle of the stack at 5000 K, held it at 3200 K for 4.5 ps, cooled it to 1400 K in 9 ps and then to 100 K, and relaxed it. r²SCAN at 500 eV (PAW, Γ point, dipole correction) then relaxed it for up to 12 steps, towards 0.12 eV/Å. Atoms tagged 0 stayed where the potentials put them, and those tagged 2 moved as one body. The undoped stacks' and crystalline oxides' values were calculated beforehand in the DFT code, with the same PAW files. A threshold shift is the vacuum step of a blank, which is the same stack with a layer of HfO₂, less this stack's.", "check_against_measurements": "This method missed its check: for six elements, differences between mean shifts were 0.32 V off, where 0.25 was allowed and predicting no change gives 0.44. That supports a large change's direction, and not its size. The other quantities are unchecked. No measured shift was compared for Ga. No measured shift was compared for Nb.", "limits": "There is no silicon channel, gate metal or fixed charge, and the layer was put at the interface by hand. The potentials have no explicit long-range electrostatics. PET-MAD's energies favour large dipoles more than r²SCAN's do, so it probably exaggerates differences between layers. The slab's free faces can set its gap. The melt's height is fixed by an assumed volume for each oxide, which the added thickness mostly repeats.", "note": "This is one small glass. Its step scatters from glass to glass by 0.6 to 1.2 V, depending on the layer, so only the mean of many is a prediction. A state's shares are as the DFT code divides it among the atoms, and another division would give other shares.", "zero_of_the_shifts": "The blank only adds HfO₂ to HfO₂, which should shift nothing, yet its vacuum step lies 0.26 ± 0.05 V from that of the stack with no layer, for an unknown cause. So the zero of these shifts is unsure by about that much, and those from the blank were mostly more negative than the measured ones. This layer's mean shift is negative from the blank and positive from the stack with no layer, so the calculation doesn't show which way it moves a threshold.", "threshold_shift_of_all_cells_V": {"mean": -0.053, "standard_error": 0.064, "cells": 125, "mean_from_the_stack_with_no_layer": 0.201}, "r2SCAN": {"vacuum_step_hafnia_less_silica_eV": -1.255, "slab_gap_eV": 2.933, "highest_filled_state_shares": {"Si": 0.0, "O": 0.94, "Hf": 0.06, "Nb": 0.0, "Ga": 0.0}, "lowest_empty_state_shares": {"Si": 0.0, "O": 0.33, "Hf": 0.09, "Nb": 0.59, "Ga": 0.0}, "threshold_shift_V": 0.095, "largest_force_left_eV_per_angstrom": 0.099, "dopants": {"Ga": {"effective_coordination_number": 4.26, "oxygen_bond_angstrom": 1.886, "share_of_its_oxygens_on_Si": 0.12, "share_of_its_oxygens_on_Hf": 0.5}, "Nb": {"effective_coordination_number": 4.44, "oxygen_bond_angstrom": 1.92, "share_of_its_oxygens_on_Si": 0.11, "share_of_its_oxygens_on_Hf": 0.67}}, "Si_O_Si_bridges": 46, "oxygens_on_one_Si": 4, "O_O_bonds": 0}, "structure_from_the_learned_potentials": {"cell_angstrom": [10.5, 10.5, 30.0], "elements": "Si Si O O Si O Si O Si Si O O O O O O Si O O Si O O Si O O O O O Si O O O O Si O O Si Si O O Si O Si Si O O Si Si O O O O O O Si O O O O O O O Si O O Si O Si Si O O Si O O O O O O Hf O Hf O O O Hf O O O O O O O Hf O O Hf O O O Hf O Hf Hf Hf Hf O Hf O Hf Hf O Hf O O O O O Hf O O Hf Hf O O Hf Hf O O O O O O O O O Hf Hf O O O Hf O Hf Hf O O O Nb O O O Nb O Ga O O O O O Ga Nb O O O Nb O Nb O O Nb", "tags": "01010000111000011101111001001111111001100001110001010110001110011110111022211112211121111122122211112122122121122121211221212111121112221121111211111111111111111111111111", "positions_angstrom": [[4.026, 0.804, 6.256], [8.088, 3.781, 12.054], [7.85, 9.579, 5.41], [7.768, 6.565, 10.05], [6.425, 9.243, 6.168], [7.815, 1.216, 8.624], [9.622, 6.257, 6.086], [5.628, 2.714, 8.904], [4.819, 7.876, 10.886], [2.737, 2.544, 10.635], [1.343, 5.49, 11.737], [0.784, 2.546, 5.566], [5.471, 4.987, 5.617], [0.204, 5.222, 5.385], [9.85, 6.064, 7.704], [5.414, 7.66, 9.386], [6.858, 2.024, 9.72], [1.887, 10.108, 9.843], [6.724, 6.075, 7.678], [6.406, 6.401, 9.18], [10.39, 4.403, 9.83], [3.599, 3.873, 10.334], [0.474, 4.184, 11.34], [9.876, 7.841, 5.739], [8.093, 5.905, 5.576], [4.513, 9.434, 11.099], [2.8, 4.302, 5.505], [1.184, 4.244, 7.578], [7.52, 6.818, 11.63], [6.16, 0.968, 10.729], [1.565, 6.298, 9.246], [2.232, 2.08, 9.185], [3.795, 6.461, 16.696], [4.723, 4.028, 9.187], [5.669, 5.138, 9.839], [3.598, 0.368, 7.79], [8.024, 10.09, 8.534], [1.934, 6.675, 10.795], [6.01, 7.369, 11.889], [4.524, 2.376, 6.1], [1.084, 0.961, 5.869], [5.212, 10.276, 5.784], [9.383, 9.387, 5.98], [8.759, 9.507, 11.525], [7.587, 2.666, 13.112], [3.658, 1.436, 11.311], [1.238, 4.073, 5.966], [2.177, 0.593, 8.579], [4.113, 4.438, 7.757], [7.571, 5.353, 12.429], [6.049, 7.687, 5.77], [3.507, 6.949, 11.048], [2.629, 0.649, 5.388], [8.134, 9.492, 10.026], [8.076, 1.2, 13.642], [6.734, 9.429, 7.77], [9.28, 9.691, 7.585], [1.032, 0.646, 7.456], [7.656, 3.181, 10.586], [1.445, 2.902, 11.524], [1.162, 8.008, 11.209], [10.432, 10.447, 5.287], [4.257, 4.004, 6.2], [8.008, 0.05, 12.503], [8.624, 4.857, 15.248], [1.292, 9.61, 11.303], [10.25, 10.086, 11.416], [0.467, 5.274, 8.598], [4.885, 0.434, 11.584], [8.571, 7.969, 12.096], [2.068, 10.05, 12.645], [6.55, 6.152, 6.083], [5.429, 9.802, 23.901], [7.895, 8.383, 22.558], [2.88, 9.926, 24.014], [7.212, 0.773, 14.912], [1.332, 6.576, 20.119], [0.119, 1.162, 21.993], [10.265, 4.675, 19.866], [10.402, 9.953, 24.057], [9.731, 1.379, 23.704], [6.315, 1.29, 18.2], [0.16, 8.186, 21.965], [5.792, 4.148, 18.037], [9.498, 4.716, 23.571], [6.635, 8.398, 18.632], [4.815, 1.952, 15.679], [3.884, 10.138, 20.089], [8.68, 4.778, 18.317], [0.176, 4.833, 21.928], [2.991, 6.583, 23.942], [7.919, 4.531, 22.387], [10.252, 1.181, 19.912], [0.494, 3.042, 23.851], [8.364, 6.408, 24.032], [6.651, 9.987, 22.331], [4.116, 6.782, 19.881], [0.938, 1.254, 18.242], [5.312, 4.992, 21.965], [2.678, 6.785, 18.504], [5.459, 1.327, 22.095], [5.085, 8.552, 19.848], [4.134, 8.265, 23.452], [1.824, 3.038, 22.325], [2.465, 10.202, 18.601], [2.647, 8.292, 22.038], [1.536, 9.989, 22.408], [9.06, 8.182, 18.08], [4.186, 1.079, 23.705], [5.104, 1.391, 19.878], [3.748, 8.601, 18.034], [9.556, 8.058, 23.609], [0.304, 6.468, 23.913], [5.42, 8.232, 21.825], [2.724, 4.83, 22.097], [6.396, 3.047, 20.225], [5.712, 1.769, 24.713], [5.022, 4.685, 19.972], [0.498, 3.22, 15.651], [8.582, 2.988, 24.413], [6.86, 6.357, 22.514], [7.667, 2.837, 18.637], [7.97, 0.898, 22.983], [9.178, 2.993, 20.094], [4.254, 4.966, 23.606], [7.718, 6.629, 18.629], [3.691, 9.586, 15.261], [1.307, 10.032, 20.279], [0.773, 4.348, 18.182], [3.41, 3.043, 23.776], [9.396, 9.68, 20.23], [3.829, 2.99, 20.202], [10.477, 6.347, 16.605], [5.482, 6.795, 23.889], [2.664, 1.174, 22.184], [1.617, 6.493, 22.344], [2.411, 3.02, 18.56], [6.419, 10.219, 20.353], [5.942, 4.322, 24.393], [1.194, 2.959, 20.318], [6.956, 6.21, 14.986], [3.344, 4.863, 18.692], [7.508, 10.079, 17.834], [6.771, 2.836, 23.473], [5.931, 9.693, 16.554], [3.074, 3.558, 16.607], [3.562, 1.339, 18.303], [9.859, 4.429, 16.495], [1.169, 8.424, 18.241], [5.608, 7.568, 14.782], [8.594, 0.988, 18.844], [10.373, 8.231, 19.752], [6.802, 6.328, 16.912], [2.054, 9.798, 14.438], [6.66, 6.166, 20.253], [0.807, 8.562, 15.0], [9.613, 1.305, 14.2], [9.281, 10.197, 16.552], [5.148, 0.439, 13.161], [4.647, 8.202, 16.193], [9.937, 8.121, 16.141], [5.513, 4.72, 15.059], [9.682, 3.912, 12.242], [8.552, 7.668, 15.1], [4.546, 4.613, 16.611], [9.332, 6.613, 20.059], [5.301, 0.424, 15.079], [1.432, 0.589, 15.656], [8.981, 2.625, 16.952], [10.299, 1.375, 15.936]]}, "structure_after_r2SCAN": {"cell_angstrom": [10.5, 10.5, 30.0], "elements": "Si Si O O Si O Si O Si Si O O O O O O Si O O Si O O Si O O O O O Si O O O O Si O O Si Si O O Si O Si Si O O Si Si O O O O O O Si O O O O O O O Si O O Si O Si Si O O Si O O O O O O Hf O Hf O O O Hf O O O O O O O Hf O O Hf O O O Hf O Hf Hf Hf Hf O Hf O Hf Hf O Hf O O O O O Hf O O Hf Hf O O Hf Hf O O O O O O O O O Hf Hf O O O Hf O Hf Hf O O O Nb O O O Nb O Ga O O O O O Ga Nb O O O Nb O Nb O O Nb", "tags": "01010000111000011101111001001111111001100001110001010110001110011110111022211112211121111122122211112122122121122121211221212111121112221121111211111111111111111111111111", "positions_angstrom": [[4.026, 0.804, 6.256], [8.078, 3.776, 12.048], [7.85, 9.579, 5.41], [7.748, 6.559, 10.047], [6.425, 9.243, 6.168], [7.815, 1.216, 8.624], [9.622, 6.257, 6.086], [5.628, 2.714, 8.904], [4.796, 7.891, 10.841], [2.725, 2.544, 10.645], [1.346, 5.491, 11.735], [0.784, 2.546, 5.566], [5.471, 4.987, 5.617], [0.204, 5.222, 5.385], [9.85, 6.064, 7.704], [5.375, 7.641, 9.343], [6.86, 2.028, 9.711], [1.869, 10.083, 9.813], [6.724, 6.075, 7.678], [6.39, 6.394, 9.174], [10.384, 4.41, 9.832], [3.589, 3.866, 10.33], [0.467, 4.19, 11.342], [9.876, 7.841, 5.739], [8.093, 5.905, 5.576], [4.508, 9.454, 11.012], [2.8, 4.302, 5.505], [1.184, 4.244, 7.578], [7.492, 6.824, 11.621], [6.156, 0.983, 10.722], [1.586, 6.275, 9.232], [2.221, 2.069, 9.2], [3.793, 6.283, 16.56], [4.717, 4.023, 9.186], [5.656, 5.135, 9.842], [3.598, 0.368, 7.79], [8.024, 10.09, 8.534], [1.911, 6.675, 10.778], [5.986, 7.383, 11.837], [4.524, 2.376, 6.1], [1.084, 0.961, 5.869], [5.212, 10.276, 5.784], [9.383, 9.387, 5.98], [8.737, 9.496, 11.516], [7.596, 2.648, 13.103], [3.642, 1.438, 11.326], [1.238, 4.073, 5.966], [2.177, 0.593, 8.579], [4.113, 4.438, 7.757], [7.53, 5.348, 12.425], [6.049, 7.687, 5.77], [3.467, 7.0, 11.05], [2.629, 0.649, 5.388], [8.121, 9.479, 10.016], [8.065, 1.168, 13.623], [6.734, 9.429, 7.77], [9.28, 9.691, 7.585], [1.032, 0.646, 7.456], [7.66, 3.18, 10.58], [1.429, 2.904, 11.526], [1.065, 7.98, 11.135], [10.432, 10.447, 5.287], [4.257, 4.004, 6.2], [7.962, 0.029, 12.479], [8.647, 4.717, 15.161], [1.254, 9.573, 11.252], [10.226, 10.087, 11.414], [0.467, 5.274, 8.598], [4.876, 0.432, 11.546], [8.552, 7.961, 12.089], [2.089, 9.96, 12.571], [6.55, 6.152, 6.083], [5.389, 9.609, 23.782], [7.855, 8.19, 22.44], [2.839, 9.732, 23.896], [7.212, 0.742, 14.905], [1.318, 6.376, 19.984], [0.078, 0.985, 21.873], [10.252, 4.507, 19.748], [10.362, 9.76, 23.938], [9.691, 1.186, 23.586], [6.316, 1.085, 18.079], [0.116, 7.982, 21.845], [5.784, 3.926, 17.918], [9.458, 4.523, 23.453], [6.676, 8.254, 18.537], [4.786, 1.806, 15.642], [3.859, 9.94, 19.977], [8.682, 4.619, 18.193], [0.133, 4.643, 21.808], [2.95, 6.39, 23.823], [7.879, 4.338, 22.269], [10.243, 1.008, 19.787], [0.454, 2.849, 23.732], [8.324, 6.215, 23.913], [6.61, 9.794, 22.212], [4.107, 6.603, 19.745], [0.929, 1.073, 18.115], [5.281, 4.79, 21.842], [2.682, 6.6, 18.373], [5.418, 1.133, 21.977], [5.085, 8.375, 19.716], [4.094, 8.072, 23.334], [1.784, 2.845, 22.206], [2.464, 10.008, 18.487], [2.606, 8.099, 21.92], [1.495, 9.795, 22.289], [9.08, 7.987, 17.955], [4.146, 0.886, 23.586], [5.094, 1.204, 19.759], [3.76, 8.426, 17.912], [9.516, 7.865, 23.49], [0.264, 6.275, 23.794], [5.376, 8.042, 21.701], [2.684, 4.637, 21.979], [6.392, 2.847, 20.106], [5.671, 1.576, 24.594], [5.015, 4.496, 19.843], [0.521, 3.057, 15.558], [8.541, 2.795, 24.294], [6.82, 6.164, 22.396], [7.658, 2.648, 18.511], [7.929, 0.705, 22.865], [9.168, 2.812, 19.952], [4.213, 4.773, 23.488], [7.714, 6.466, 18.515], [3.708, 9.424, 15.163], [1.281, 9.849, 20.159], [0.775, 4.161, 18.079], [3.37, 2.85, 23.657], [9.37, 9.487, 20.118], [3.816, 2.815, 20.083], [10.533, 6.165, 16.522], [5.442, 6.602, 23.77], [2.624, 0.981, 22.065], [1.577, 6.299, 22.225], [2.411, 2.839, 18.438], [6.379, 10.04, 20.25], [5.902, 4.128, 24.274], [1.178, 2.772, 20.194], [6.954, 6.023, 14.909], [3.357, 4.682, 18.558], [7.54, 9.9, 17.667], [6.731, 2.643, 23.355], [5.959, 9.487, 16.413], [3.049, 3.399, 16.49], [3.555, 1.151, 18.203], [9.882, 4.269, 16.397], [1.167, 8.252, 18.114], [5.641, 7.405, 14.644], [8.599, 0.796, 18.714], [10.36, 8.054, 19.636], [6.735, 6.131, 16.832], [2.073, 9.649, 14.345], [6.647, 5.992, 20.125], [0.846, 8.388, 14.886], [9.616, 1.204, 14.134], [9.327, 10.007, 16.427], [5.151, 0.376, 13.12], [4.651, 8.014, 16.037], [9.991, 7.936, 16.041], [5.52, 4.54, 14.952], [9.666, 3.945, 12.239], [8.575, 7.467, 15.052], [4.538, 4.428, 16.495], [9.312, 6.444, 19.963], [5.307, 0.302, 15.022], [1.458, 0.437, 15.544], [9.004, 2.454, 16.847], [10.333, 1.218, 15.86]]}, "run_times": ["melt and quench of 2 cells with the learned potential PET-MAD, 64 runs (170 atoms): 2,083 to 6,668 s each on 4 vCPUs (AMD EPYC, Intel Xeon).", "r²SCAN relaxation, 128 runs (170 atoms): 102 to 1,479 s each on 16 vCPUs (AMD EPYC, Intel Xeon).", "HSE06 single point, 4 runs (170 atoms): 487 to 857 s each on 16 vCPUs (AMD EPYC, Intel Xeon)."]}